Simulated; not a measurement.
{"formula": "Co25Al4", "space_group": "I-43m", "property": "magnetocrystalline anisotropy and orbital moments", "method": {"name": "r²SCAN with spin–orbit coupling, by second variation with a local stand-in for r²SCAN's exchange–correlation kernel in the spins' response", "program": "dft", "known_error": "We haven't tested its orbital moments against measurements."}, "notes": ["Orbital moments are means over a site's atoms, within atomic spheres, in second variation, and positive where parallel to the atom's spin.", "The finest k-mesh has 125 points, with 178 empty bands and a smearing of 0.1 eV.", "An element's sites are numbered as they come in the structure.", "The remaining notes are on the crystal's structure and ground state.", "r²SCAN puts the magnetic metals Cr, Fe and Co too low in energy beside many of their compounds, so one that has been made can seem unstable, most of all where that element is among its competing phases.", "r²SCAN can give a metal moments that are too large, or that the real one lacks, and can choose the wrong order."], "values": {"anisotropy_constant_MJ_per_m3": null, "spin_magnetisation_T": 1.54, "orbital_moments_μB": {"spins along a": {"Co1": 0.089, "Co2": 0.069, "Co3": 0.073, "Al": -0.003}}}, "structure": {"cell": {"a": 8.654}, "sites": [["Co", "2a", 0, 0, 0], ["Co", "24g", 0.0926, 0.0926, 0.2837], ["Co", "24g", 0.1418, 0.1418, 0.5378], ["Al", "8c", 0.3218, 0.3218, 0.3218]], "relaxed_in": "r²SCAN", "starting_structure": "a calculated one from the Open Quantum Materials Database"}, "ground_state": {"method": "r²SCAN", "program": "dft", "energy_above_hull_meV_per_atom": 79, "magnetic_order": "ferromagnetic"}, "notes_on_the_results": {"notes": ["Spin–orbit coupling is added to the collinear state by second variation. In r²SCAN the spin moments within atomic spheres are Co1 1.69, Co2 1.86, Co3 1.86, Al −0.06 μB.", "The crystal and its order are cubic, so to second order in the coupling no direction is favoured. The fourth-order constant that is left isn't calculated. In a metal it is usually some hundredths of a MJ/m³, but can be much more where an atom has a large orbital moment."]}, "run_times": {"this_property": ["r²SCAN single point with force-theorem magnetic anisotropy (29 atoms, 5×5×5 k-mesh, spin-polarised): 80 s on 16 vCPUs (AMD EPYC)."]}}